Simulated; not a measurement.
{"formula": "Cs2TlMnCl6", "space_group": "Fm-3m", "property": "band gap", "method": {"name": "HSE06, without phonons or spin–orbit coupling", "program": "dft", "known_error": "In our tests HSE06 left no gap in two magnets that are measured to have one of about 1 eV or more."}, "notes": ["The calculation keeps the crystal's symmetry, so it could miss a gap that needs orbitals or charges to order, or atoms to pair.", "The remaining notes are on the crystal's structure and ground state.", "r²SCAN+U+rVV10 can choose the wrong magnetic order, or give one to a crystal that really has none."], "caution": "The crystal's structure or ground state is in some doubt; see the notes after the results.", "values": {"band_gap_eV": 0.0, "sizes_of_the_largest_moments_within_atomic_spheres_μB": {"Mn": 4.3, "Tl": 0.13}}, "structure": {"cell": {"a": 10.568}, "sites": [["Cs", "8c", 0.25, 0.25, 0.25], ["Tl", "4a", 0, 0, 0], ["Mn", "4b", 0.5, 0.5, 0.5], ["Cl", "24e", 0.2665, 0, 0]], "relaxed_in": "r²SCAN+U+rVV10 (U = 1.7 eV on Mn)", "starting_structure": "a calculated one from the Alexandria database"}, "ground_state": {"method": "r²SCAN+U+rVV10", "program": "dft", "energy_above_hull_meV_per_atom": 33, "band_gap_eV": 0.0, "band_gap_with_spin_orbit_eV": 0.0, "magnetic_order": "antiferromagnetic"}, "notes_on_the_results": {"notes": ["The valence and conduction bands overlap, by at least 0.14 eV.", "The remaining notes are on the crystal's structure and ground state.", "In its magnetic order, a distortion strains the crystal by up to 0.2%, which is averaged out in the structure that is given.", "The crystal comes out as a metal with its U, which suits insulators: a U favours moments, and an order of charges or orbitals that would open a gap can be missed."]}, "run_times": {"this_property": ["HSE06 single point with band energies, 2 runs (20 atoms, 32 k-points, bands at 2 k-points, spin-polarised): 79 to 80 s each on 32 vCPUs (Intel Xeon).", "PBEsol+U single point, 2 runs (20 atoms, 4 k-points, spin-polarised): 7 s each on 4 vCPUs (Intel Xeon).", "PBEsol+U search for the lowest filling of the orbitals (20 atoms, 4 k-points, spin-polarised, light settings): 7 s on 4 vCPUs (Intel Xeon).", "Together these used 86 vCPU-minutes."]}}